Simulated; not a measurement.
{"formula": "Cs2NaUOF5", "space_group": "I4mm", "property": "band gap", "method": {"name": "HSE06, without phonons or spin–orbit coupling", "program": "dft", "known_error": "We have no test on such magnets, and in our tests on four magnetic dioxides of actinides HSE06 missed the measured gap by 0.3 eV on average."}, "notes": ["The least direct gap is taken within one spin.", "Spin–orbit coupling, which is left out, splits a partly filled f shell, and may change this gap markedly.", "Coordinates of k are in the reciprocal axes of the conventional cell.", "The remaining notes are on the crystal's structure and ground state.", "The ground state's moments on uranium are the spins alone, without the orbital moments that spin–orbit coupling brings. The real moments on uranium, and their order, may be quite different, or they may vanish.", "r²SCAN+U can choose the wrong magnetic order, or give one to a crystal that really has none."], "caution": "The crystal's structure or ground state is in some doubt; see the notes after the results.", "structure": {"cell": {"a": 6.534, "c": 9.05}, "sites": [["Cs", "4b", 0, 0.5, 0], ["Na", "2a", 0, 0, 0.2371], ["U", "2a", 0, 0, 0.7597], ["O", "2a", 0, 0, 0.9755], ["F", "2a", 0, 0, 0.5102], ["F", "8c", 0.2481, 0.2481, 0.7476]], "relaxed_in": "r²SCAN+U (U = 1 eV on uranium)", "starting_structure": "a calculated one from the Alexandria database"}, "values": {"band_gap_eV": 3.65, "gap_type": "indirect, but nearly direct", "valence_top_at": "zone-boundary point k = (0, 0, 1)", "conduction_bottom_at": "zone-boundary point k = (0.5, 0, 0.5)", "least_direct_gap_eV": 3.66, "least_direct_gap_at": "zone-boundary point k = (0.5, 0, 0.5)", "band_gap_with_spin_orbit_eV": null, "sizes_of_the_largest_moments_within_atomic_spheres_μB": {"U": 1.51}}, "ground_state": {"method": "r²SCAN+U", "program": "dft", "energy_above_hull_meV_per_atom": 43, "band_gap_eV": 2.25, "band_gap_with_spin_orbit_eV": 2.05, "magnetic_order": "ferromagnetic", "kind_of_order_is_decided_in_this_method": false}, "notes_on_the_results": {"notes": ["Both edges belong to the majority spin.", "HSE06 with spin–orbit coupling isn't set up here for magnets. The change that the coupling makes in r²SCAN+U would leave a gap of 3.45 eV, but what it does to this partly filled shell there needn't hold in HSE06.", "The remaining notes are on the crystal's structure and ground state.", "The magnetic order is undecided, since the lowest states are too close to rank with confidence.", "An order of the f orbitals strains the crystal by up to 0.4% and shifts atoms by up to 0.03 Å, which is averaged out in the structure that is given."]}, "run_times": {"this_property": ["HSE06 single point with band energies, 2 runs (10 atoms, 48 k-points, bands at 3 k-points, spin-polarised): 4.6 to 5.8 min each on 16 vCPUs (Intel Xeon).", "PBEsol+U single point, 3 runs (10 atoms, 16 k-points, spin-polarised): 6 to 15 s each on 4 vCPUs (AMD EPYC), summing to 29 s.", "PBEsol+U search for the lowest filling of the orbitals (10 atoms, 16 k-points, spin-polarised, light settings): 45 s on 4 vCPUs (Intel Xeon).", "Together these used 2.8 vCPU-hours."]}}